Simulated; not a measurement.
{"formula": "Na2YCl5", "space_group": "Cmcm", "property": "relaxed structure and formation energy", "method": {"name": "r²SCAN+rVV10", "program": "dft"}, "notes": ["A learned potential took the relaxation's first steps, and DFT finished it. No distortion of lower symmetry was looked for, except any that an order of spins or orbitals brings, so the crystal may be unstable against one.", "The hull is built from a list of measured and predicted phases of these elements, in the same method. Most of those were relaxed by a learned potential and then loosely by DFT, which in a few left the potential's cell as it was.", "In our tests the cohesive energies of 22 transition metals missed by 0.4 eV per atom on average, and a compound carries its elements' errors in proportion.", "A label such as Cl1 counts that element's sites, in the structure's order.", "The formation energy is relative to bcc Na, hcp Y (ferromagnetic in r²SCAN+rVV10, unlike the real metal; the moments lower that metal by about 40 meV per Y atom) and Cl₂ molecules.", "The gap of a halide in r²SCAN+rVV10 is typically 25 to 35% too narrow, by our tests."], "values": {"formation_energy_eV_per_atom": -2.373, "energy_above_hull_meV_per_atom": 54, "cohesive_energy_eV_per_atom": 4.02, "band_gap_eV": 5.02, "gap_is_direct": false, "least_direct_gap_eV": 5.1, "density_g_per_cm3": 2.22, "volume_Å3_per_atom": 29.25, "magnetic_order": "none", "dimensions_of_bonding": 3, "is_polar": false, "nearest_neighbours_Å": {"Y–Cl": 2.56, "Na–Cl": 2.72}, "neighbours": {"Na": "6 Cl at 2.72 to 3.05 Å", "Y": "6 Cl (2 at 2.56, 2 at 2.67 and 2 at 2.70 Å) [YCl₆ octahedron, angles 83 to 106°]", "Cl1": "2 Y at 2.70 Å (158° apart) and 2 Na at 3.05 Å", "Cl2": "1 Y at 2.56 Å and 2 Na at 2.72 Å", "Cl3": "1 Y at 2.67 Å and 3 Na (2 at 2.74 and 1 at 2.93 Å)"}, "lowest_mixture_of_other_formulas": [{"formula": "NaYCl4", "space_group": "P-1", "share_of_atoms": 0.75, "formation_energy_eV_per_atom": -2.521, "structure_is_from": "the Materials Project"}, {"formula": "NaCl", "space_group": "Fm-3m", "share_of_atoms": 0.25, "formation_energy_eV_per_atom": -2.147, "structure_is_from": "the Materials Project"}], "energy_above_that_mixture_meV_per_atom": 54}, "structure": {"cell": {"a": 5.301, "b": 13.236, "c": 13.337}, "sites": [["Na", "8f", 0, 0.1481, 0.0565], ["Y", "4c", 0, 0.81, 0.25], ["Cl", "4c", 0, 0.2713, 0.25], ["Cl", "8f", 0, 0.0467, 0.6207], ["Cl", "8f", 0, 0.3121, 0.5906]], "relaxed_in": "r²SCAN+rVV10", "before_relaxation": {"source": "a calculated one from the Alexandria database", "space_group": "Cmcm", "cell": {"a": 5.322, "b": 13.853, "c": 13.648}, "sites": [["Na", "8f", 0, 0.1453, 0.0559], ["Y", "4c", 0, 0.8179, 0.25], ["Cl", "4c", 0, 0.2805, 0.25], ["Cl", "8f", 0, 0.045, 0.6211], ["Cl", "8f", 0, 0.3026, 0.5954]]}}, "notes_on_the_results": {"notes": ["Through its 6 Cl, Na shares edges with 3 Na and 3 Y, and corners with 3 Na (Na–Cl–Na 115 to 151°) and 1 Y. Through its 6 Cl, Y shares edges with 6 Na, and corners with 2 Na and 2 Y (Y–Cl–Y 158°).", "Another structure of this formula, one built by analogy with a form of Na₂GdCl₅, in space group Pnma, lies 54 meV per atom below the crystal. That structure has a formation energy of −2.427 eV per atom and 22.7 Å³ per atom, and is listed with 32 atoms in its primitive cell. On its own mesh of k-points, that structure's gap is 5.1 eV in r²SCAN+rVV10.", "No moments survive from a start with parallel spins.", "The band gap is indirect, from Γ to the zone-boundary point k = (0, 1, 0.5). The least direct gap lies at Γ. Here k is in the reciprocal axes of the conventional cell."], "on_the_method": {"known_error": "On compounds with a large volume per atom in our tests, it missed measured formation enthalpies by 0.06 eV per atom and volumes by 1.7% on average. Its competing phases and elements may have used any of our builds. Put on one zero, their energies agreed within 0.13 meV per atom in nine of ten, but about one magnetic run in fifty ended in another state."}}, "run_times": {"relaxation_and_ground_state": ["The learned potential PET-MAD, first guess at the structure, which DFT may not use (16 atoms): 16 s on 4 vCPUs (AMD EPYC).", "r²SCAN+rVV10 single point, 2 runs (16 atoms): 19 s (24 k-points, spin-polarised) and 36 s (80 k-points) on 4 vCPUs (Intel Xeon).", "r²SCAN+rVV10 relaxation (16 atoms, 24 k-points, 7 steps): 12 s on 16 vCPUs (Intel Xeon).", "r²SCAN+rVV10 single point with band energies, 3 runs (16 atoms, 24 k-points): from 3 s (bands at 16 k-points) to 5 s (bands at 36 k-points) on 16 vCPUs (AMD EPYC), summing to 13 s.", "Together these used 11 vCPU-minutes."]}}